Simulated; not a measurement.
{"formula": "BaPtP2", "space_group": "P2/m", "property": "relaxed structure and formation energy", "method": {"name": "r²SCAN", "program": "our DFT code", "known_error": "On compounds other than oxides and halides in our tests, it missed measured formation enthalpies by 0.06 eV per atom and volumes by 1.6% on average. Its competing phases and elements may have used any of our builds. Put on one zero, their energies agreed within 0.13 meV per atom in nine of ten, but about one magnetic run in fifty ended in another state."}, "notes": ["A learned potential took the relaxation's first steps, and DFT finished it. No distortion of lower symmetry was looked for, except any that an order of spins or orbitals brings, so the crystal may be unstable against one.", "The values with spin–orbit coupling rest on a further run, with no atom moved. All the others leave it out. In our tests on six compounds, our DFT code and VASP differed by 0.01 eV per atom on average in the coupling's effect on the formation energy.", "The hull is built from a list of measured and predicted phases of these elements, in the same method. Most of those were relaxed by a learned potential and then loosely by DFT, which in a few left the potential's cell as it was.", "In our tests the cohesive energies of 22 transition metals missed by 0.4 eV per atom on average, and a compound carries its elements' errors in proportion.", "The states at the Fermi level are averaged over about 0.1 eV.", "The formation energy is relative to bcc Ba, fcc Pt and black P (measured enthalpies usually start from red P or else from white P, which lies higher)."], "structure": {"cell": {"a": 4.583, "b": 3.919, "c": 5.282, "beta": 98.8}, "sites": [["Ba", "1a", 0, 0, 0], ["Pt", "1g", 0.5, 0, 0.5], ["P", "2n", 0.2359, 0.5, 0.5998]], "relaxed_in": "r²SCAN", "before_relaxation": {"source": "a calculated one from the Alexandria database", "space_group": "P2/m", "cell": {"a": 4.595, "b": 3.957, "c": 5.317, "beta": 97.61}, "sites": [["Ba", "1a", 0, 0, 0], ["Pt", "1g", 0.5, 0, 0.5], ["P", "2n", 0.2347, 0.5, 0.5986]]}}, "values": {"formation_energy_eV_per_atom": -1.053, "energy_above_hull_meV_per_atom": 47, "cohesive_energy_eV_per_atom": 4.67, "band_gap_eV": 0.0, "states_at_fermi_level_per_eV_per_atom": 0.09, "unenhanced_sommerfeld_coefficient_mJ_per_K2_per_mol_of_atoms": 0.22, "density_g_per_cm3": 6.99, "volume_Å3_per_atom": 23.44, "magnetic_order": "none", "formation_energy_with_spin_orbit_eV_per_atom": -1.04, "band_gap_with_spin_orbit_eV": 0.0, "states_at_fermi_level_with_spin_orbit_per_eV_per_atom": 0.09, "dimensions_of_bonding": 3, "is_polar": false, "nearest_neighbours_Å": {"P–P": 2.26, "Pt–P": 2.4, "Ba–P": 3.19}, "neighbours": {"Ba": "4 P at 3.19 Å [BaP₄ square, angles 76 to 104°; 4 more P at 3.74 Å]", "Pt": "4 P at 2.40 Å [PtP₄ square, angles 71 to 109°]", "P": "1 P at 2.26 Å, 2 Pt at 2.40 Å and 2 Ba at 3.19 Å"}, "shortest_distances_of_other_pairs_Å": {"Ba–Pt": 3.22, "Ba–Ba": 3.92, "Pt–Pt": 3.92}, "lowest_mixture_of_other_formulas": [{"formula": "BaPt2P3", "space_group": "P2_1/c", "share_of_atoms": 0.643, "formation_energy_eV_per_atom": -1.045, "structure_is_from": "the Materials Project"}, {"formula": "Ba3P4", "space_group": "Fdd2", "share_of_atoms": 0.25, "formation_energy_eV_per_atom": -1.173, "structure_is_from": "the Materials Project"}, {"formula": "BaPtP", "space_group": "P2_13", "share_of_atoms": 0.107, "formation_energy_eV_per_atom": -1.257, "structure_is_from": "the Materials Project"}], "energy_above_that_mixture_meV_per_atom": 47}, "notes_on_the_results": {"notes": ["Through its 4 P, Ba shares edges with 2 Ba and 2 Pt, and corners with 4 Pt. Through its 4 P, Pt shares edges with 2 Ba and 2 Pt, and corners with 4 Ba.", "Another structure of this formula, one built by analogy with a form of BaPtAs₂, in space group Cmcm, lies 92 meV per atom above the crystal.", "No moments survive from a start with parallel spins.", "Its electrons could fill whole bands, but these overlap the next by at least 0.92 eV."]}, "run_times": {"relaxation_and_ground_state": ["The learned potential PET-MAD, first guess at the structure, which DFT may not use (4 atoms): 13 s on 4 vCPUs (AMD EPYC).", "Our DFT code, r²SCAN single point, 3 runs (4 atoms): from 10 s (90 k-points, spin-polarised) to 18 s (336 k-points, spin-polarised, light settings) on 4 vCPUs (AMD EPYC), summing to 39 s.", "Our DFT code, r²SCAN relaxation, 2 runs (4 atoms, 6 steps): 16 s (200 k-points) and 22 s (392 k-points) on 4 vCPUs (AMD EPYC).", "Our DFT code, r²SCAN relaxation (4 atoms, 2,340 k-points, 7 steps): 22 s on 16 vCPUs (AMD EPYC).", "Our DFT code, r²SCAN single point with band energies (4 atoms, 490 k-points, bands at 622 k-points): 6 s on 16 vCPUs (AMD EPYC).", "Our DFT code, r²SCAN single point with density of states (4 atoms, 1,584 k-points): 16 s on 16 vCPUs (AMD EPYC).", "Our DFT code, r²SCAN+SOC single point with density of states (4 atoms, 1,584 k-points): 32 s on 16 vCPUs (AMD EPYC).", "Together these used 26 vCPU-minutes."]}}